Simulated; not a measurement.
{"formula": "YCuTe2", "space_group": "P2/m", "property": "band gap under pressure", "method": {"name": "r²SCAN+rVV10, from cells of slightly less and more volume with the shape and atoms relaxed, at 0 K", "program": "dft", "known_error": "In our tests of r²SCAN on nine mostly stiff crystals without moments, the gap's dE/d ln V was on average 1.0 eV from the measured one and its dE/dP 7 meV per GPa, though a soft crystal's error per GPa can be many times that."}, "notes": ["The remaining notes are on the crystal's structure and ground state.", "r²SCAN+rVV10 puts Cu's and Ag's filled d levels too high, so such a compound's gap is typically 0.6 to 1.1 eV too narrow, and can close.", "With spin–orbit coupling a gap in r²SCAN+rVV10 is usually too narrow, so it needn't be nearer the real one than the gap without."], "caution": "Some of these results are doubtful; see the notes after them.", "structure": {"cell": {"a": 6.863, "b": 4.305, "c": 7.446, "beta": 90.74}, "sites": [["Y", "1a", 0, 0, 0], ["Y", "1f", 0, 0.5, 0.5], ["Cu", "2m", 0.3517, 0, 0.34], ["Te", "2m", 0.2622, 0, 0.6752], ["Te", "2n", 0.2665, 0.5, 0.1637]], "relaxed_in": "r²SCAN+rVV10", "starting_structure": "a calculated one from the Materials Project"}, "values": {"gap_slope_with_pressure_meV_per_GPa": -79.1, "gap_slope_with_log_volume_eV": 3.95, "least_direct_gap_slope_with_log_volume_eV": 2.12, "hydrostatic_bulk_modulus_GPa": 49.9}, "ground_state": {"method": "r²SCAN+rVV10", "program": "dft", "energy_above_hull_meV_per_atom": 22, "band_gap_eV": 0.34, "band_gap_with_spin_orbit_eV": 0.1, "magnetic_order": "none"}, "notes_on_the_results": {"notes": ["With 1% less and more volume (steps of 0.01 in ln V), and the shape and atoms relaxed, the pressure changes by +0.51 and −0.49 GPa, which is a bulk modulus of 49.9 GPa. Each 1% of volume changes a by 0.34%, b by 0.31% and c by 0.36%, and the angles too.", "The r²SCAN+rVV10 gap changes by −40 meV when squeezed and by +39 meV when stretched, so dE/d ln V is 3.95 eV and dE/dP is −79.1 meV per GPa.", "The least direct gap changes by −22 meV when squeezed and by +20 meV when stretched, so its dE/d ln V is 2.12 eV and its dE/dP is −42.5 meV per GPa.", "Spin–orbit coupling more than halves the gap in r²SCAN+rVV10, so these values, which leave it out, may be far off."]}, "run_times": {"this_property": ["r²SCAN+rVV10 relaxation in a fixed cell, 9 runs (8 atoms, 180 k-points): from 8 s (3 steps) to 21 s (4 steps) on 16 vCPUs (AMD EPYC), summing to 2.0 min.", "r²SCAN+rVV10 single point with band energies, 3 runs (8 atoms, 108 k-points, bands at 67 k-points): 7 to 8 s each on 16 vCPUs (AMD EPYC), summing to 22 s.", "Together these used 38 vCPU-minutes."]}}